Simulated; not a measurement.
{"formula": "BaLaGe", "space_group": "Cmcm", "property": "Bader charges", "method": {"name": "r²SCAN, with Bader's analysis of the density", "program": "our DFT code", "known_error": "In our tests on over 100 crystals, our DFT code's and VASP's mean charges of an element differed by 0.01 e in the median, and by about 0.3 e at most, in perchlorates, where our DFT code's match a calculation with all the electrons."}, "notes": ["A Bader charge is not an oxidation state: in a salt it's usually smaller, and in an alloy it also counts how the atoms share the space.", "Our own script averages the atoms' charges, and gives any maximum of the density on a bond between two like atoms of a non-metal or metalloid to those atoms.", "Electrons between the atoms, as in an electride, count as an atom's unless the density has a maximum there.", "The remaining notes are on the crystal's structure and ground state.", "r²SCAN can give a metal moments that are too large, or that the real one lacks, and can choose the wrong order."], "values": {"mean_charges_e": {"Ba": 1.06, "La": 0.93, "Ge": -1.99}, "mean_basin_volumes_Å3": {"Ba": 34.1, "La": 33.4, "Ge": 43.5}}, "structure": {"cell": {"a": 4.499, "b": 13.405, "c": 7.364}, "sites": [["Ba", "4c", 0, 0.2844, 0.25], ["La", "4a", 0, 0, 0], ["Ge", "4c", 0, 0.5947, 0.25]], "relaxed_in": "r²SCAN", "starting_structure": "a calculated one from the Alexandria database"}, "ground_state": {"method": "r²SCAN", "program": "our DFT code", "energy_above_hull_meV_per_atom": 95, "magnetic_order": "antiferromagnetic"}, "run_times": {"this_property": ["Our DFT code, r²SCAN single point with Bader charges, 2 runs (24 atoms, 96 k-points, spin-polarised): 3.4 to 4.4 min each on 16 vCPUs (Intel Xeon)."]}}